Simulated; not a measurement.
{"formula": "Hf2ZrNi2Pd2As4", "space_group": "Pm", "property": "electric field gradients and quadrupole couplings", "method": {"name": "r²SCAN", "program": "our DFT code", "known_error": "In our tests on 74 crystals, 83 quadrupole couplings of various elements lay typically 10% from the measured ones, and within 25% four times in five, though small ones can be far off."}, "notes": ["The gradients are for atoms at rest. Vzz is the tensor's principal value of largest size. A coupling is the size of eQVzz/h, for the isotope's tabulated quadrupole moment Q (Stone, IAEA, INDC(NDS)-0833, 2021). A site's number counts its element's sites in the structure's order.", "Spin–orbit coupling is left out, which can move the gradients at and beside Hf. In our tests it moved some heavy elements' by next to nothing, and Bi's in Bi₂Se₃ by over half."], "caution": "Some of these results are doubtful; see the notes after them.", "structure": {"cell": {"a": 6.561, "b": 3.854, "c": 7.388, "beta": 90.92}, "sites": [["Hf", "1a", 0, 0, 0], ["Hf", "1b", 0.4429, 0.5, 0.517], ["Zr", "1a", 0.5122, 0, 0.1304], ["Ni", "1a", 0.5965, 0, 0.7659], ["Ni", "1b", 0.3562, 0.5, 0.877], ["Pd", "1a", 0.1208, 0, 0.3902], ["Pd", "1b", 0.8213, 0.5, 0.2607], ["As", "1a", 0.2236, 0, 0.7145], ["As", "1a", 0.7257, 0, 0.467], ["As", "1b", 0.2253, 0.5, 0.1817], ["As", "1b", 0.7257, 0.5, 0.9139]], "relaxed_in": "r²SCAN", "starting_structure": "a calculated one from the Open Quantum Materials Database"}, "values": {"sites": {"Hf1": {"Vzz_1e21_V_per_m2": -9.16, "asymmetry": 0.65, "isotope": "177Hf", "quadrupole_coupling_size_MHz": 747, "highest_NQR_line_MHz": 153}, "Hf2": {"Vzz_1e21_V_per_m2": 13.1, "asymmetry": 0.65, "isotope": "177Hf", "quadrupole_coupling_size_MHz": 1067, "highest_NQR_line_MHz": 218}, "Zr": {"Vzz_1e21_V_per_m2": -2.67, "asymmetry": 0.25, "isotope": "91Zr", "quadrupole_coupling_size_MHz": 11.4, "highest_NQR_line_MHz": 3.37}, "Ni1": {"Vzz_1e21_V_per_m2": -2.28, "asymmetry": 0.09, "isotope": "61Ni", "quadrupole_coupling_size_MHz": 8.94, "highest_NQR_line_MHz": 4.47}, "Ni2": {"Vzz_1e21_V_per_m2": 3.93, "asymmetry": 0.03, "isotope": "61Ni", "quadrupole_coupling_size_MHz": 15.4, "highest_NQR_line_MHz": 7.7}, "Pd1": {"Vzz_1e21_V_per_m2": null}, "Pd2": {"Vzz_1e21_V_per_m2": null}, "As1": {"Vzz_1e21_V_per_m2": -13.0, "asymmetry": 0.77, "Vzz_axis": "towards a neighbouring Hf", "isotope": "75As", "quadrupole_coupling_size_MHz": 98.0, "highest_NQR_line_MHz": 53.6}, "As2": {"Vzz_1e21_V_per_m2": -2.69, "asymmetry": 0.68, "Vzz_axis": "along b", "isotope": "75As", "quadrupole_coupling_size_MHz": 20.2, "highest_NQR_line_MHz": 10.9}, "As3": {"Vzz_1e21_V_per_m2": 7.46, "asymmetry": 0.15, "Vzz_axis": "towards a neighbouring Ni", "isotope": "75As", "quadrupole_coupling_size_MHz": 56.1, "highest_NQR_line_MHz": 28.2}, "As4": {"Vzz_1e21_V_per_m2": 12.1, "asymmetry": 0.1, "Vzz_axis": "towards a neighbouring Pd", "isotope": "75As", "quadrupole_coupling_size_MHz": 90.6, "highest_NQR_line_MHz": 45.4}}}, "ground_state": {"method": "r²SCAN", "program": "our DFT code", "energy_above_hull_meV_per_atom": 10, "magnetic_order": "none"}, "notes_on_the_results": {"notes": ["In 10²¹ V/m², Vzz comes out as −3.6 (asymmetry 0.57) at Pd1 and +2.39 (asymmetry 0.24) at Pd2. That isn't given as a value, since it's what is left of large parts that cancel, on which our codes have disagreed.", "By Löwdin's projections, As1's p orbital along the axis of Vzz holds 1.36 electrons, and the two across it 1.24 each on average; As3's p orbital along the axis of Vzz holds 1.27 electrons, and the two across it 1.31 each on average; As4's p orbital along the axis of Vzz holds 1.20 electrons, and the two across it 1.32 each on average. These counts move charge from anions to cations, so they compare only between sites with like neighbours, and to about 0.03 electron. In our tests an imbalance of under 0.2 electron followed the gradient poorly.", "The gradient at Ni1 and Ni2 is less sure than the known error says. In our repeats of gradients over 0.3 × 10²¹ V/m² that passed our other checks, our DFT code's and VASP's sizes differed by over a quarter at 17 of 48 sites of Ni and 12 of 44 of Ir, against 4% of all others.", "At Hf1, Hf2, Zr, Ni1 and Ni2, a coarser mesh of k-points may change the gradient by up to a quarter, or by 0.04 × 10²¹ V/m² where it is small."]}, "run_times": {"this_property": ["Our DFT code, r²SCAN single point with electric field gradients, 2 runs (11 atoms): 34 s (480 k-points) and 67 s (1,008 k-points) on 16 vCPUs (AMD EPYC).", "Our DFT code, r²SCAN single point (11 atoms, 480 k-points): 33 s on 16 vCPUs (AMD EPYC).", "Together these used 36 vCPU-minutes."]}}